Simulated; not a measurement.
{"fragment": "Ru(CH2C(CH)CH2)", "formula": "RuC4H5", "face": "RuAl(110)", "about": "Part of a network of reactions for the thermal atomic layer deposition of RuAl on itself. The slab was cut from the crystal at rev-vdW-DF2's lattice (a = 2.993 Å), and is 6.3 Å thick, with its lowest 50% of atoms held and Al and Ru outermost. In rev-vdW-DF2 its surface energy is 42% above that of the lowest face that was tried, (100), at chemical potentials midway between those of the film's equilibria with its two neighbouring solids. In rev-vdW-DF2's tests of this slab with Cl, CO and an adatom, a finer k-mesh than the energies' moved an energy of adsorption by up to 0.007 eV (0.4%), a wider cell (where the site was the same) by 0.01 eV (0.6%), and more held layers by 0.05 eV (2.7%), where the percentages are of those energies' mean size. The clean slab has no moment in rev-vdW-DF2, but r²SCAN+rVV10 has a magnetic state that is 1 meV an atom lower, which isn't used.", "method": "Plane-wave PAW DFT. rev-vdW-DF2 made the structures and vibrations, from starts that learned potentials proposed, and r²SCAN+rVV10, optB88-vdW and RPBE are single points on those structures. optB88-vdW is close kin to rev-vdW-DF2, so their agreement shows little, and RPBE has no dispersion, so it binds large fragments too weakly. A star marks what is adsorbed. Each fragment is alone in its cell on a clean face, where a film that grows is crowded and rough. Energies are electronic, with no zero-point energy unless they say so. The slab is Al32Ru32, with its lowest 32 atoms held, in a cell of 1.01 nm² by 25 Å, with a dipole correction. Its k-mesh is 2×2 shifted for structures and 3×3 for energies, which are extrapolated from a Gaussian smearing of 0.2 eV. Each energy had a search for lower electronic states. rev-vdW-DF2's also tested for a magnet, and the other methods have spin only where it found one. Free molecules and solids were relaxed in rev-vdW-DF2 too, in cells and meshes of their own, and each method has one cutoff for them and the slab. Atoms count as bonded within 1.22 times the sum of their covalent radii plus 0.1 Å, and hollows of different stacking aren't told apart. Wavenumbers are with the slab held still, so by the reduced mass the stretch of a bond to one of its atoms is too low, by up to about half where that atom is much the lighter.", "search": "The learned potential PET-MAD relaxed 112 starts, which were made by docking it at random sites. It then tried 96 changes to the lowest. Another learned potential relaxed 144 more starts. DFT relaxed 7 of the proposed structures. Its state came from none of those searches' starts, but from a second search or a saddle's descent.", "known_errors": ["Against 9 binding energies of H, O and small molecules on Ru, Rh and Ir, derived from measurements, the mean absolute error was 0.33 eV (29% of the mean size) in rev-vdW-DF2, 0.49 (43%) in r²SCAN+rVV10, 0.33 (29%) in optB88-vdW and 0.29 (25%) in RPBE. In rev-vdW-DF2, all of them were too strong. RPBE's error is mostly that of NH₃ and two alkanes, which it binds too weakly or not at all. In rev-vdW-DF2, 7 differences between them of over 0.2 eV (0.61 on average) were 25% off, and 100% had the right sign. So rev-vdW-DF2 missed our pass mark (0.2 eV and 25%, with differences under 50% off and 85% right in sign). Trends between faces are barely tested. No measured case had a halogen, a precursor or a large ligand, or was on Mo or a compound.", "In all 26 whole reactions that were checked against tabulated enthalpies (of metal halides, carbonyls and RuO₄), all four methods put the way from the gaseous precursor to the film too far uphill, by a mean 1.6 to 1.9 eV a molecule (47% to 57% of the mean size). Their spread doesn't show this error, and how it's shared among the steps is unknown.", "A random 75 early fragments were searched again, about three times as hard and from another seed. In rev-vdW-DF2 that found a state over 0.1 eV lower (3% of a mean formation energy) in 6 of them, by at most 0.8 eV. The larger ones among them had had about 50 to 65 starts on PET-MAD, where later ones have 112."], "first_starts_that_became_something_else_on_PET-MAD": {"Ru(CH2CCH2)(CH)*": 12, "Ru(CH2CCH)(CH2)*": 3, "Ru(CH2CCH2)C* + H*": 2, "Ru(CH2C(CH)CH)* + H*": 1, "others": 2}, "formation_energy_eV": {"reaction": "Ru(solid) + 4 CH4(g) → Ru(CH2C(CH)CH2)* + 5.5 H2(g)", "rev-vdW-DF2": 4.35, "r²SCAN+rVV10": 4.67, "optB88-vdW": 4.39, "RPBE": 5.65, "range": "1.30 eV, 27% of their mean size (0.32 eV without RPBE)", "signs": "agree"}, "in_rev-vdW-DF2": {"bonded": "Ru to 2 Al and 2 Ru; C to 1 Al and 2 Ru; C to 1 Ru (×2)", "bonds_to_the_slab_Å": {"Ru1–Ru(s)": [2.34, 2.38], "Ru1–Al(s)": [2.45, 3.1], "C2–Ru(s)": [2.04, 2.22], "C2–Al(s)": [2.36], "C4–Ru(s)": [2.17], "C5–Ru(s)": [2.23]}, "own_bonds_Å": {"C2–C4": 1.47, "C4–C5": 1.43, "Ru1–C8": 2.06, "C4–C8": 1.51}, "bader_charge_e": -1.17, "bader_charges_e": {"Ru1": -0.28, "C2": -0.52, "C4": -0.09, "C5": -0.14, "C8": -0.24}, "work_function_eV": {"clean": 4.91, "with_it": 4.31}, "d_band_centre_of_the_bonded_atoms_when_clean_eV": -0.83, "largest_move_of_a_slab_atom_Å": 0.27, "wavenumbers_cm-1": "98 107 156 193 208 243 331 351 382 419 539 556 562 732 736 823 896 958 1003 1017 1116 1237 1270 1335 1432 2806 2837 2898 3012 3089", "poses_and_their_eV_above_it_on_the_structures_mesh": [["Ru to 2 Al and 2 Ru; C to 1 Al and 2 Ru; C to 1 Ru (×2)", 0.0], ["Ru to 1 Al and 2 Ru; C to 1 Al; C to 1 Ru (×2); C to 1 Al and 1 Ru", 0.25], ["Ru to 2 Al and 2 Ru; C to 1 Al; C to 1 Ru (×2); C to 2 Ru; H to 1 Ru", 0.31], ["Ru to 2 Al and 2 Ru; C to 1 Ru (×4)", 0.37], ["Ru to 1 Al and 2 Ru; C to 1 Al and 1 Ru; C to 1 Ru", 0.62], ["Ru to 2 Al and 2 Ru; C to 1 Ru (×2)", 0.7]], "structure_Å": "Ru1 0.00 0.00 1.69; C2 3.59 -2.22 1.57; H3 4.38 -2.71 2.18; C4 2.24 -2.37 2.15; C5 1.88 -3.73 2.41; H6 0.87 -3.94 2.80; H7 2.65 -4.42 2.75; C8 1.40 -1.20 2.61; H9 0.68 -1.57 3.39; H10 2.05 -0.43 3.06; Al(s) 1.44 -0.96 -0.04; Al(s) -2.14 1.56 0.08; Ru(s) 0.50 1.59 -0.01; Ru(s) -1.28 -0.95 -0.02; Al(s) 4.86 -3.41 -0.02; Ru(s) 2.25 -3.38 0.24; Ru(s) 4.01 -0.91 0.06"}, "run_times": ["a search for a fragment's poses with the learned potential PET-MAD (74 atoms): 526 s on 16 vCPUs (AMD EPYC).", "relaxations with a learned potential, and not DFT (74 atoms): 21 s on one shared H100.", "rev-vdW-DF2 relaxation of a slab, 8 runs (64 to 74 atoms): 22 to 275 s each on 16 vCPUs (AMD EPYC, Intel Xeon).", "rev-vdW-DF2 single point on a slab, with a search for lower electronic states, 3 runs (64 to 74 atoms): 15 to 615 s each on 16 vCPUs (AMD EPYC, Intel Xeon).", "r²SCAN+rVV10 single point on a slab, with a search for lower electronic states, 2 runs (64 to 74 atoms): 89 to 202 s each on 16 vCPUs (AMD EPYC, Intel Xeon).", "optB88-vdW single point on a slab, with a search for lower electronic states, 2 runs (64 to 74 atoms): 29 to 73 s each on 16 vCPUs (AMD EPYC, Intel Xeon).", "RPBE single point on a slab, with a search for lower electronic states, 2 runs (64 to 74 atoms): 24 to 51 s each on 16 vCPUs (AMD EPYC, Intel Xeon).", "rev-vdW-DF2 force constants of an adsorbate by finite differences in the DFT code, 2 runs (74 atoms): 338 to 428 s each on 16 vCPUs (AMD EPYC, Intel Xeon)."]}